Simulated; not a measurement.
{"formula": "Ba2MgAsP", "space_group": "Cmc2_1", "property": "Pockels effect", "method": {"name": "r²SCAN perturbation theory for χ⁽²⁾, the Raman tensors and the Born charges, and r²SCAN+rVV10 finite displacements for the vibrations at Γ, in a clamped cell at 0 K and at low optical frequency", "program": "The DFT code, with our own scripts for combining those by Veithen, Gonze and Ghosez's formula", "known_error": "In our tests on three crystals whose gaps in r²SCAN are under 1.5 eV, CdSe's r was 0.9 times the measured one, GaAs's 1.4 times, and CuCl's had the wrong sign."}, "notes": ["r is in Voigt's notation, with x, y and z along a, b and c. Symmetry gives the entries that aren't listed, and all change sign in the inverted crystal.", "Each largest value is over all polarisations of the light and directions of the field. The field's sense, which isn't given, is the one that makes r positive, and its parts' signs follow that.", "A field E changes the refractive index n by −n³rE/2."], "caution": "The crystal's structure or ground state is in some doubt; see the notes after the results.", "values": {"largest_r_pm_per_V": 4.49, "largest_n3r_pm_per_V": 103, "largest_n3r_over_the_permittivity_along_the_field_pm_per_V": 6.67, "of_the_largest_r": {"light_polarised": "along c", "field": "along c", "electrons_part_pm_per_V": 1.73, "ions_part_pm_per_V": 2.75, "clamped_permittivity_along_the_field": 15.4, "vibrations_that_give_most": [{"frequency_cm-1": 128, "part_pm_per_V": 1.96, "kinetic_energy": "54% on As and 40% on Ba"}, {"frequency_cm-1": 163, "part_pm_per_V": 0.75, "kinetic_energy": "61% on Mg and 34% on P"}]}, "r_pm_per_V": {"r33": -4.49, "r23": 1.96, "r42": 1.94, "r13": 1.65, "r51": 1.28}, "electrons_parts_pm_per_V": {"r33": -1.73, "r23": 0.43, "r42": 0.39, "r13": 0.85, "r51": 0.83}, "ions_parts_pm_per_V": {"r33": -2.75, "r23": 1.53, "r42": 1.55, "r13": 0.8, "r51": 0.45}, "refractive_indices_for_light_polarised": {"along a": 2.809, "along b": 2.73, "along c": 2.842}}, "structure": {"cell": {"a": 4.509, "b": 17.039, "c": 8.137}, "sites": [["Ba", "4a", 0, 0.0446, 0], ["Ba", "4a", 0, 0.2064, 0.3359], ["Mg", "4a", 0, 0.4058, 0.1432], ["As", "4a", 0, 0.4427, 0.8047], ["P", "4a", 0, 0.1666, 0.7128]], "relaxed_in": "r²SCAN+rVV10", "starting_structure": "a calculated one from the Open Quantum Materials Database"}, "ground_state": {"method": "r²SCAN+rVV10", "program": "dft", "energy_above_hull_meV_per_atom": 1, "magnetic_order": "none"}, "notes_on_the_results": {"notes": ["The electrons' response keeps r²SCAN's own gap, which is about 1.1 eV on its k-mesh, though a mesh can miss the band edges. The cell is clamped, as above its acoustic resonances, so the part that a piezoelectric strain adds is left out.", "The product n³r is largest for about the same light and field as r.", "The ratio of n³r to the clamped permittivity along the field is largest for about the same light and field as r.", "The remaining notes are on the crystal's structure and ground state.", "At its size, the gap in r²SCAN+rVV10 is typically 20 to 40% too narrow, by our tests, and can be under half the real one."]}, "run_times": {"this_property": ["r²SCAN DFPT Raman tensors and χ⁽²⁾ with their ground state (10 atoms, 75 k-points, 847-point k-mesh for the density and further k-points of its own for the field's response): 5.5 min on 16 vCPUs (AMD EPYC).", "r²SCAN+rVV10 finite-difference Γ-point phonons with their ground state (10 atoms, 80 k-points): 1.8 min on 16 vCPUs (AMD EPYC).", "r²SCAN DFPT permittivity and Born charges with their ground state (10 atoms, 80 k-points, further k-points of its own for the field's response): 49 s on 16 vCPUs (AMD EPYC).", "Together these used 2.1 vCPU-hours."]}}